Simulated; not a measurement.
{"formula": "SrCrThN4", "space_group": "P2_1/m", "property": "spin–orbit splittings at the band edges", "method": {"name": "r²SCAN with spin–orbit coupling", "program": "dft", "known_error": "In our tests on 11 semiconductors with no atom heavier than tellurium, r²SCAN's split-off energies were typically 5% under the measured ones (in Carrier and Wei, arXiv:cond-mat/0403409), while its gaps are usually too narrow, and its spin splittings have had only one test against measurement (Sakano et al., arXiv:1205.3005)."}, "notes": ["The bands, and so the gap, were made self-consistent with spin–orbit coupling, with no atom moved.", "The crystal has an inversion, which with time reversal keeps every level twofold, so no band's spins are split.", "Coordinates of k are in the reciprocal axes of the conventional cell.", "The remaining notes are on the crystal's structure and ground state.", "The gap in r²SCAN is typically 20 to 30% too narrow, by our tests."], "structure": {"cell": {"a": 5.868, "b": 5.501, "c": 7.142, "beta": 106.24}, "sites": [["Sr", "2e", 0.2144, 0.25, 0.4254], ["Cr", "2e", 0.7271, 0.25, 0.8091], ["Th", "2e", 0.2671, 0.25, 0.9419], ["N", "2e", 0.9038, 0.25, 0.0458], ["N", "2e", 0.9233, 0.25, 0.6664], ["N", "4f", 0.4603, 0.5056, 0.219]], "relaxed_in": "r²SCAN", "starting_structure": "a calculated one from the Alexandria database"}, "values": {"r²SCAN_gap_without_the_coupling_eV": 1.96, "r²SCAN_gap_with_the_coupling_eV": 1.95, "valence_top_at": "near k = (0, 0.38, 0)", "conduction_bottom_at": "near k = (0.29, 0, −0.04)", "valence_spin_splitting_meV": 0, "valence_spin_splitting_coefficient_α_eV_Å": 0, "conduction_spin_splitting_meV": 0, "conduction_spin_splitting_coefficient_α_eV_Å": 0}, "ground_state": {"method": "r²SCAN", "program": "dft", "energy_above_hull_meV_per_atom": 41, "magnetic_order": "none"}, "notes_on_the_results": {"notes": ["Without the coupling, neither edge is a threefold level that lies clear of the other bands, so no split-off energy is given."]}, "run_times": {"this_property": ["r²SCAN+SOC single point with band energies (14 atoms, 40 k-points, with a search for the band edges over many further k-points): 24 s on 16 vCPUs (Intel Xeon)."]}}